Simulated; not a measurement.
{"formula": "Na2ThTeO6", "space_group": "R-3", "property": "refractive index and optical absorption", "method": {"name": "r²SCAN by independent particles, moved to HSE06's gap, without excitons, local fields, phonons or spin–orbit coupling", "program": "dft", "known_error": "In our tests on 54 crystals with direct gaps over 1.2 eV, it missed the refractive index measured below the gap by 3% on average, while Abbe numbers were about a quarter too high, and absorption near the edge was often only half the measured."}, "notes": ["If p, d or f levels of Te form a band edge, spin–orbit coupling mixes them, which can brighten a weak or forbidden transition, though not one that parity forbids.", "Coordinates of k are in the reciprocal axes of the conventional cell.", "The remaining notes are on the crystal's structure and ground state.", "The gap in r²SCAN is typically 20 to 30% too narrow, by our tests."], "values": {"refractive_index_at_long_wavelengths": 1.82, "electronic_permittivity": 3.32, "refractive_index_at_589_nm": 1.85, "refractive_index_at_589_nm_by_polarisation": {"across c": 1.85, "along c": 1.84}, "birefringence_at_long_wavelengths": 0.015, "birefringence_at_589_nm": 0.016, "abbe_number": 45, "onset_of_direct_absorption_at_1_per_μm_eV": 5.51, "onset_above_band_gap_eV": 0.37, "onset_of_direct_absorption_at_10_per_μm_eV": 5.84, "direct_absorption_at_589_nm_per_μm": 0, "efficiency_of_an_ideal_solar_cell_0.5_μm_thick_by_direct_absorption_percent": 0.0}, "structure": {"cell": {"a": 5.78, "c": 14.166}, "sites": [["Na", "6c", 0, 0, 0.2641], ["Th", "3a", 0, 0, 0], ["Te", "3b", 0, 0, 0.5], ["O", "18f", 0.0373, 0.4276, 0.2456]], "relaxed_in": "r²SCAN", "starting_structure": "a calculated one from the Alexandria database"}, "ground_state": {"method": "r²SCAN", "program": "dft", "energy_above_hull_meV_per_atom": 40, "magnetic_order": "none"}, "notes_on_the_results": {"notes": ["Every transition is moved up by 1.09 eV, which makes the least direct gap 5.43 eV, as in HSE06. The band gap in HSE06 is 5.14 eV, and without phonons nothing is absorbed between the two.", "The transition across r²SCAN's least direct gap, at the zone-boundary point k = (0, 0.5, 1), is forbidden or nearly so: its Kane energy 2|p|²/m is under 0.01 eV. The first transition at that point whose mean Kane energy is 1 eV or more lies 0.62 eV higher.", "The polarisations' onsets lie close together: their spread, from where one reaches 1 per μm to where all do, is 0.05 eV.", "Up to 12 eV, the mean ε₂, smoothed by 0.1 eV, has peaks of 2.2 at 6.8 eV and 6.2 at 9.8 eV.", "Spin–orbit coupling, which is left out, narrows the band gap by 0.08 eV, but hardly changes the least direct one.", "The onsets share the error of HSE06's gap. In our tests on crystals other than halides to which it gave 4 to 6 eV, HSE06 missed 14 measured band gaps by 0.4 eV on average, nearly always too narrow, and 28 edges of absorption by as much, either way."]}, "run_times": {"this_property": ["HSE06 single point with band energies (10 atoms, 50 k-points, bands at 2 k-points): 12 s on 16 vCPUs (Intel Xeon).", "r²SCAN single point with independent-particle optics (10 atoms, 5×5×5 k-mesh, 84 bands, k·p interpolation between the k-points): 54 s on 4 vCPUs (Intel Xeon).", "r²SCAN single point with independent-particle optics (10 atoms, 5×5×5 k-mesh, 1 k-point for the optics, 30 empty bands): 13 s on 4 vCPUs (Intel Xeon).", "Together these used 7.7 vCPU-minutes."]}}